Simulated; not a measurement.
{"formula": "CaFeO3", "space_group": "Imma", "property": "orbital make-up of the electronic states", "method": {"name": "r²SCAN+U (U = 2.5 eV on Fe), with Löwdin's projections of the states", "program": "our DFT code", "known_error": "In our tests on eleven compounds of Cr to Ni, VASP's U, which acts on other orbitals than our DFT code's, gave the d states 1 to 9 points more of the valence edge, in one made the lowest empty state another band's, and moved the d states' centre up by up to 0.4 eV and the anion's p down by up to 0.6 in the five where those were compared, while another choice of orbitals often changes a share by 10 to 60% of itself."}, "notes": ["Our DFT code projects the states on free atoms' orbitals, made orthogonal by Löwdin's method, and our own script averages over energy, so counts and shares are approximate.", "A shell's centre is the mean energy of the middle 80% of its filled states, over all its element's atoms, and its marks are the means around their 10% and 90% points. Its count includes its share of the bonds, so a formally empty shell has one too.", "What a shell has below the lowest energy that is counted, as in the 2s bands of N, O and F, is left out, so its count can be short.", "Energies are from the Fermi level, and states are counted down to −12 eV. A shell may have gaps between its marks, so its centre is a mean and needn't be a level. Weight in a distant band can pull a mark far out, and the centre too.", "The U lowers the filled states of the shell that it acts on and raises the empty ones, so these figures depend on its size.", "Densities of states are of both spins, and are converged to about 5%, except beside narrow peaks and in dips. Those at the Fermi level are averaged over about 0.1 eV, so beside a steep edge they take in its tail.", "The rest of the states lies in shells that aren't named, such as most elements' outer s, or in no orbital, as between the atoms. Most metals' empty p shells aren't projected on, so their neighbours' counts and shares take in part of that weight.", "The empty d shell of Ca is projected on for the shares, and not for the counts.", "The d shell of Ca is wide enough to take in part of the neighbours' states, so its weight at the Fermi level can be too high.", "The remaining notes are on the crystal's structure and ground state.", "r²SCAN+U can choose the wrong magnetic order, or give one to a crystal that really has none."], "caution": "The crystal's structure or ground state is in some doubt; see the notes after the results.", "values": {"filled_shells": {"Fe 3d": {"electrons_per_atom": 5.6, "centre_eV": -6.19, "lower_mark_eV": -7.7, "upper_mark_eV": -2.5}, "O 2p": {"electrons_per_atom": 5.1, "centre_eV": -2.9, "lower_mark_eV": -5.9, "upper_mark_eV": -1.1}}, "states_at_the_fermi_level_per_eV_per_atom": 0.11, "mean_states_per_eV_per_atom_in_ranges_from_the_fermi_level": {"−1.5 to 0 eV": 0.51, "−0.3 to 0 eV": 0.1, "0 to 0.3 eV": 0.11, "0 to 1.5 eV": 0.16}, "shares_at_the_fermi_level_percent": {"O 2p": 72, "Fe 3d": 22, "Ca 3d": 1, "the rest": 5}, "states_at_the_fermi_level_per_eV_per_atom_of_its_element": {"Ca 3d": 0.004, "Fe 3d": 0.12, "O 2p": 0.13}}, "structure": {"cell": {"a": 5.317, "b": 7.501, "c": 5.377}, "sites": [["Ca", "4e", 0, 0.25, 0.4916], ["Fe", "4a", 0, 0, 0], ["O", "4e", 0, 0.25, 0.9247], ["O", "8g", 0.25, 0.041, 0.25]], "relaxed_in": "r²SCAN+U (U = 2.5 eV on Fe)", "starting_structure": "a calculated one from the Alexandria database"}, "ground_state": {"method": "r²SCAN+U", "program": "our DFT code", "energy_above_hull_meV_per_atom": 9, "magnetic_order": "ferromagnetic"}, "notes_on_the_results": {"notes": ["Within 1.5 eV of the Fermi level the density of states, per eV and atom and averaged over about 0.1 eV, is highest (1.17) at −1.35 eV. Within 1.5 eV of the Fermi level it is lowest (0.094) at +0.80 eV.", "The remaining notes are on the crystal's structure and ground state.", "The crystal lies 9 meV per atom above another structure of this formula, one from the Materials Project in space group Pnma.", "The electrons with a U may settle in several states, and this is the lowest that a search found in this cell.", "The crystal comes out as a metal with its U, which suits insulators: a U favours moments, and an order of charges or orbitals that would open a gap can be missed."]}, "run_times": {"this_property": ["Our DFT code, r²SCAN+U single point with density of states, 2 runs (10 atoms, 8×8×8 k-mesh, 15×15×15 k-mesh for the density of states, spin-polarised): 34 to 76 s each on 16 vCPUs.", "Of these, the runs added for the analysis of the shells (methods run: r²SCAN+U) used 9.1 vCPU-minutes.", "Of these, the runs added for the analysis of the Fermi level (methods run: r²SCAN+U) used 20 vCPU-minutes.", "A calculation may also rest on runs that weren't added for it."]}}